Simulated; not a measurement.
{"material": "amorphous Hf₈₁Si₁₉ oxynitride with 32% N", "family": "amorphous high-κ oxides", "design": {"base": "Hf", "second": "Si", "second_percent": 19, "third": null, "third_percent": 0, "fourth": null, "fourth_percent": 0, "nitrogen": 32}, "nominal_atomic_percent": {"Hf": 29.73, "N": 20.25, "O": 43.04, "Si": 6.97}, "method": "One cell of this glass, which learned potentials quenched from the melt and DFT then relaxed. One cell's values scatter about the glass's. Springs kept the hot anions from pairing. So fast a quench leaves more disorder than a real glass has, and the composition may really crystallise or unmix. VASP then calculated the cells in r²SCAN+rVV10 at one k-point, without spin. A cell counts as relaxed if no force is over 0.15 eV/Å. A learned potential proposes how the ions follow a strain or a field, and directions in which it slides are pinned. That can leave one cell's modulus a fifth too high. The moduli are Voigt's averages, an upper bound. Neighbours are counted within 1.32 times the cation's usual distance to its three nearest anions, and their means are over the cations. The mean bond length averages each kind of bond's median. The formation energy is from the elements' crystals and molecules, whose runs had their own cutoff and k-meshes, with no correction. The electrons' responses are plain r²SCAN's. The spectrum is of independent electrons on a finer mesh, with the empty bands raised by HSE06's shift. Tauc's line is fitted where α is 30,000 to 200,000 per cm, and no gap is given where it ends well below the cells' lowest transitions. The index is at 633 nm, from ε∞ in a finite field, with that spectrum's dispersion.", "check_against_measurements": {"summary": "Against measurements on dense films and bulk glasses of oxides and oxynitrides, this method's mean error, and its root-mean-square error in a change, were: density 1% low and 5% (45 cases); Young's modulus 18% low and 21% (29 cases); index 1% high and 3% (34 cases); dielectric constant κ 3% low and 37% (76 cases); Tauc gap 13% low and 23% (31 cases, and 1 with no value). Over amorphous materials of all sorts, they were 1% high and 2% for 50 bond lengths, and 1% high and 13% for 53 coordination numbers. No formation energy or thermal conductivity was compared.", "properties": {"density": {"bar": "met", "least_change_taken_as_resolved": "12%"}, "Young's modulus": {"bar": "missed, with an error in a change of 21% (23% among films), against a bar of 11% and 64% for predicting no change", "least_change_taken_as_resolved": "26%"}, "refractive index": {"bar": "missed, with an error in a change of 4.1% among films, against a bar of 3.5% and 19% for predicting no change", "least_change_taken_as_resolved": "7%"}, "dielectric constant κ": {"bar": "missed, with an error in a change of 37% (45% among films), against a bar of 15% and 90% for predicting no change", "least_change_taken_as_resolved": "57%"}, "Tauc gap": {"bar": "missed, with an error in a change of 23%, against a bar of 9% and 39% for predicting no change", "least_change_taken_as_resolved": "26%"}, "mean bond length": {"bar": "missed, with an error in a change of 2.7% among films, against a bar of 2% and 22% for predicting no change", "least_change_taken_as_resolved": "4%"}, "mean coordination number": {"bar": "missed, with an error in a change of 13% (15% among films), against a bar of 10% and 69% for predicting no change", "least_change_taken_as_resolved": "17%"}}}, "atoms_in_the_cell": {"Hf": 30, "N": 20, "O": 44, "Si": 7}, "density_g_per_cm3": 8.908, "youngs_modulus_gpa": 160.153, "mean_coordination": 5.838, "mean_bond_length_angstrom": 2.077, "formation_energy_ev_per_atom": -2.914, "static_dielectric_constant": 18.626, "refractive_index": 2.254, "tauc_gap_ev": 3.679, "bulk_modulus_gpa": 137.06, "shear_modulus_gpa": 61.35, "electronic_dielectric_constant": 4.853, "hse06_gap_between_levels_at_gamma_ev": 3.821, "failures": [], "structure_from_the_learned_potential": {"cubic_cell_side_angstrom": 10.7, "positions_angstrom": {"Hf": [[5.743, 8.01, 9.426], [1.799, 4.154, 5.383], [0.07, 9.711, 7.413], [2.243, 8.023, 9.14], [6.196, 5.7, 1.354], [0.594, 3.629, 1.439], [6.872, 7.664, 3.855], [3.102, 0.869, 2.214], [5.463, 2.753, 10.071], [4.198, 6.25, 4.181], [3.574, 1.657, 6.91], [6.821, 0.234, 8.451], [3.067, 5.211, 10.473], [10.507, 10.429, 0.633], [8.522, 2.317, 0.267], [3.98, 8.417, 6.679], [0.496, 2.467, 8.989], [5.781, 10.333, 5.437], [0.079, 6.037, 7.533], [1.303, 7.892, 5.073], [4.47, 5.352, 7.388], [8.052, 4.82, 8.837], [0.668, 1.219, 4.215], [7.786, 8.039, 6.821], [9.225, 7.988, 9.557], [0.949, 7.34, 1.939], [6.75, 10.603, 1.352], [9.302, 9.59, 3.916], [9.844, 5.727, 3.863], [7.121, 4.76, 5.753]], "N": [[10.545, 3.604, 4.657], [1.853, 8.632, 7.126], [4.122, 7.195, 8.374], [9.969, 8.201, 0.88], [0.308, 5.529, 2.242], [5.207, 7.282, 2.562], [8.546, 0.206, 0.446], [4.856, 8.65, 4.619], [5.941, 9.147, 7.409], [7.983, 6.359, 2.418], [7.075, 2.943, 4.653], [8.956, 4.875, 6.873], [10.401, 7.799, 3.722], [7.652, 9.165, 5.146], [7.771, 9.053, 2.482], [9.802, 7.834, 7.331], [0.638, 5.98, 5.51], [5.608, 6.116, 5.692], [4.401, 2.353, 2.903], [2.602, 7.813, 3.337]], "O": [[0.561, 3.786, 7.285], [3.481, 9.66, 9.453], [7.234, 2.05, 9.254], [7.231, 6.873, 8.488], [7.53, 7.658, 0.122], [3.136, 4.502, 3.956], [4.374, 9.906, 2.067], [5.023, 1.46, 8.36], [10.683, 1.777, 0.159], [2.656, 4.467, 1.651], [2.39, 1.365, 8.757], [6.354, 4.41, 7.606], [9.097, 2.302, 6.546], [3.845, 10.435, 6.436], [7.071, 4.362, 10.558], [0.375, 9.122, 9.484], [0.177, 9.975, 5.362], [4.928, 1.651, 5.378], [6.117, 9.935, 10.186], [6.311, 0.577, 3.571], [4.233, 4.226, 9.14], [6.579, 1.9, 1.038], [1.971, 0.095, 0.515], [9.625, 6.044, 9.37], [2.308, 0.104, 3.794], [8.108, 6.479, 5.083], [10.596, 10.572, 2.595], [7.221, 0.792, 6.436], [3.105, 6.629, 5.88], [9.408, 3.39, 9.353], [4.039, 1.386, 0.147], [1.454, 2.203, 2.588], [4.767, 4.113, 0.879], [2.239, 7.104, 0.322], [1.85, 2.007, 5.683], [3.392, 3.801, 6.683], [9.11, 0.957, 4.383], [8.4, 9.562, 8.367], [10.556, 0.813, 8.155], [5.352, 4.815, 3.072], [9.338, 3.367, 1.719], [5.02, 6.565, 10.664], [1.462, 3.876, 10.258], [1.747, 6.06, 8.683]], "Si": [[9.932, 3.636, 6.245], [5.694, 2.074, 3.973], [8.429, 7.773, 1.544], [4.145, 8.588, 3.009], [8.097, 1.737, 5.4], [3.03, 0.43, 9.97], [4.024, 3.933, 2.461]]}}, "structure_relaxed_by_dft": {"cubic_cell_side_angstrom": 10.68, "positions_angstrom": {"Hf": [[5.726, 8.015, 9.406], [1.8, 4.134, 5.378], [0.052, 9.684, 7.404], [2.237, 8.024, 9.128], [6.184, 5.713, 1.327], [0.602, 3.629, 1.444], [6.842, 7.642, 3.856], [3.072, 0.864, 2.203], [5.455, 2.763, 10.035], [4.165, 6.231, 4.158], [3.562, 1.653, 6.898], [6.847, 0.254, 8.468], [3.072, 5.213, 10.466], [10.468, 10.424, 0.587], [8.497, 2.37, 0.296], [3.974, 8.398, 6.643], [0.499, 2.473, 9.0], [5.774, 10.319, 5.442], [0.103, 6.017, 7.508], [1.285, 7.885, 5.053], [4.432, 5.357, 7.376], [8.038, 4.81, 8.808], [0.658, 1.207, 4.209], [7.768, 8.022, 6.806], [9.181, 7.939, 9.532], [0.946, 7.361, 1.917], [6.718, 10.616, 1.366], [9.273, 9.579, 3.883], [9.807, 5.706, 3.829], [7.093, 4.744, 5.74]], "N": [[10.532, 3.566, 4.642], [1.843, 8.624, 7.104], [4.122, 7.204, 8.335], [9.915, 8.204, 0.868], [0.327, 5.548, 2.225], [5.179, 7.256, 2.526], [8.518, 0.26, 0.456], [4.856, 8.633, 4.594], [5.944, 9.142, 7.405], [7.973, 6.339, 2.427], [7.075, 2.926, 4.646], [8.932, 4.843, 6.853], [10.372, 7.784, 3.705], [7.625, 9.144, 5.127], [7.735, 9.035, 2.47], [9.776, 7.797, 7.32], [0.629, 5.955, 5.488], [5.594, 6.116, 5.665], [4.402, 2.329, 2.886], [2.592, 7.796, 3.335]], "O": [[0.558, 3.771, 7.282], [3.495, 9.635, 9.447], [7.237, 2.086, 9.223], [7.244, 6.869, 8.49], [7.481, 7.594, 0.138], [3.141, 4.461, 3.955], [4.359, 9.895, 2.053], [5.024, 1.447, 8.351], [10.657, 1.819, 0.204], [2.661, 4.468, 1.661], [2.395, 1.37, 8.736], [6.331, 4.428, 7.588], [9.113, 2.258, 6.55], [3.853, 10.414, 6.445], [7.063, 4.348, 10.528], [0.38, 9.044, 9.469], [0.157, 9.945, 5.355], [4.93, 1.647, 5.37], [6.12, 9.922, 10.182], [6.321, 0.568, 3.556], [4.219, 4.223, 9.116], [6.562, 1.931, 1.031], [1.956, 0.112, 0.495], [9.635, 6.015, 9.335], [2.303, 0.082, 3.79], [8.089, 6.47, 5.081], [10.586, 10.547, 2.56], [7.224, 0.777, 6.439], [3.086, 6.594, 5.869], [9.398, 3.395, 9.345], [4.042, 1.392, 0.15], [1.463, 2.206, 2.597], [4.761, 4.115, 0.869], [2.237, 7.097, 0.318], [1.833, 1.976, 5.695], [3.377, 3.78, 6.671], [9.102, 0.95, 4.37], [8.403, 9.535, 8.357], [10.53, 0.765, 8.278], [5.356, 4.811, 3.064], [9.32, 3.429, 1.756], [4.988, 6.537, 10.613], [1.471, 3.87, 10.249], [1.787, 6.038, 8.655]], "Si": [[9.914, 3.608, 6.232], [5.693, 2.064, 3.957], [8.396, 7.755, 1.545], [4.132, 8.57, 2.992], [8.093, 1.722, 5.399], [3.041, 0.436, 9.944], [4.037, 3.914, 2.458]]}}, "run_times": ["melt and quench on the learned potential PET-MAD-S 1.6 (with VASP's single points, to correct its pressure), 5 runs (98 to 101 atoms): 6,953 to 9,552 s each on 4 vCPUs (AMD EPYC).", "r²SCAN+rVV10 relaxation in VASP, 6 runs (98 to 101 atoms): 409 to 880 s each on 16 vCPUs (AMD EPYC, Intel Xeon).", "r²SCAN response to a field in VASP, 4 runs (98 to 101 atoms): 1,758 to 2,720 s each on 16 vCPUs (AMD EPYC).", "r²SCAN+rVV10 force constants in VASP, 4 runs (98 to 101 atoms): 517 to 748 s each on 16 vCPUs (AMD EPYC).", "r²SCAN+rVV10 elastic constants in VASP, 6 runs (98 to 101 atoms): 952 to 1,562 s each on 16 vCPUs (AMD EPYC, Intel Xeon).", "HSE06 levels in VASP, 4 runs (98 to 101 atoms): 231 to 363 s each on 16 vCPUs (AMD EPYC).", "r²SCAN optical spectrum in VASP, 4 runs (98 to 101 atoms): 778 to 1,272 s each on 16 vCPUs (AMD EPYC).", "melt and quench on the learned potential PET-MAD-S 1.6 (98 atoms): 4,975 s on 4 vCPUs (Intel Xeon)."]}